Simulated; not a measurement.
{"formula": "MoCr5Rh6", "space_group": "P2/m", "property": "orbital make-up of the electronic states", "method": {"name": "r²SCAN, with Löwdin's projections of the states", "program": "our DFT code", "known_error": "In our tests on 61 crystals, our DFT code and VASP agreed within 0.05 eV on a centre and 1 point on a share nine times in ten, but another choice of orbitals often changes a share by 10 to 60% of itself, and typically moves a centre by 0.1 eV, or by 0.3 for an early metal's d and 0.7 for a metal's p."}, "notes": ["Our DFT code projects the states on free atoms' orbitals, made orthogonal by Löwdin's method, and our own script averages over energy, so counts and shares are approximate.", "A shell's centre is the mean energy of the middle 80% of its filled states, over all its element's atoms, and its marks are the means around their 10% and 90% points. Its count includes its share of the bonds, so a formally empty shell has one too.", "Energies are from the Fermi level, and states are counted down to −12 eV, or −17 for Mo 4d and Cr 3d. A shell may have gaps between its marks, so its centre is a mean and needn't be a level. Weight in a distant band can pull a mark far out, and the centre too.", "Densities of states are of both spins, and are converged to about 5%, except beside narrow peaks and in dips. Those at the Fermi level are averaged over about 0.1 eV, so beside a steep edge they take in its tail.", "The rest of the states lies in shells that aren't named, such as most elements' outer s, or in no orbital, as between the atoms. Most metals' empty p shells aren't projected on, so their neighbours' counts and shares take in part of that weight.", "The remaining notes are on the crystal's structure and ground state.", "r²SCAN puts the magnetic metals Cr, Fe and Co too low in energy beside many of their compounds, so one that has been made can seem unstable, most of all where that element is among its competing phases.", "r²SCAN can give a metal moments that are too large, or that the real one lacks, and can choose the wrong order.", "r²SCAN's large moments on Cr made several metals' volumes over 5% too large in our tests."], "structure": {"cell": {"a": 4.594, "b": 5.465, "c": 6.593, "beta": 92.53}, "sites": [["Mo", "1a", 0, 0, 0], ["Cr", "1b", 0, 0.5, 0], ["Cr", "2m", 0.3431, 0, 0.6621], ["Cr", "2n", 0.3387, 0.5, 0.6687], ["Rh", "2j", 0.5, 0.2495, 0], ["Rh", "4o", 0.1589, 0.2503, 0.3313]], "relaxed_in": "r²SCAN", "starting_structure": "a calculated one from the Alexandria database"}, "values": {"filled_shells": {"Mo 4d": {"electrons_per_atom": 5.1, "centre_eV": -2.97, "lower_mark_eV": -5.1, "upper_mark_eV": -0.5}, "Cr 3d": {"electrons_per_atom": 4.9, "centre_eV": -1.96, "lower_mark_eV": -4.4, "upper_mark_eV": -0.5}, "Rh 4d": {"electrons_per_atom": 8.3, "centre_eV": -2.93, "lower_mark_eV": -4.8, "upper_mark_eV": -0.9}}, "states_at_the_fermi_level_per_eV_per_atom": 0.84, "mean_states_per_eV_per_atom_in_ranges_from_the_fermi_level": {"−1.5 to 0 eV": 1.37, "−0.3 to 0 eV": 0.93, "0 to 0.3 eV": 0.83, "0 to 1.5 eV": 0.69}, "shares_at_the_fermi_level_percent": {"Cr 3d": 39, "Rh 4d": 33, "Mo 4d": 10, "the rest": 18}, "states_at_the_fermi_level_per_eV_per_atom_of_its_element": {"Mo 4d": 1.02, "Cr 3d": 0.8, "Rh 4d": 0.55}}, "ground_state": {"method": "r²SCAN", "program": "our DFT code", "energy_above_hull_meV_per_atom": 27, "magnetic_order": "antiferromagnetic"}, "notes_on_the_results": {"notes": ["Within 1.5 eV of the Fermi level the density of states, per eV and atom and averaged over about 0.1 eV, is highest (1.84) at −0.80 eV. Within 1.5 eV of the Fermi level it is lowest (0.47) at +1.30 eV."]}, "run_times": {"this_property": ["Our DFT code, r²SCAN single point with density of states (24 atoms, 168 k-points, 840-point k-mesh for the density of states, spin-polarised): 15 min on 16 vCPUs (Intel Xeon)."]}}